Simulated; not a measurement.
{"material": "amorphous Y₂O₃ on Si", "family": "amorphous oxides melted in DFT on cubic channels", "design": {"channel": "Si", "host": "Y", "guest": null, "share": 0.4, "nitrogen": 0}, "what": "one periodic stack of partly crystallised Y₂O₃ and Si(001), with two interfaces", "formula": "Y44O82Si88", "method": "A stack is periodic, with two abrupt interfaces on Si(001), and has no native oxide, interlayer, hydrogen or fixed charge. The insulator has just enough extra anions to take the electrons of the faces' cut bonds. The insulator was first melted and quenched between the faces by the learned potential PET-MAD. It was melted again by Langevin dynamics in r²SCAN (420 eV, Γ point, steps of 3 fs, every mass set to 25 u), for 3.6 ps at 4500 K, and cooled over 8.1 ps. The channel was held as the potential had left it, and its outer three planes were freed below 1100 K. Then r²SCAN relaxed it for up to about eight steps at one k-point, with the channel's inner planes held, and lined up the two sides by the potentials at their atoms. The insulator's edges are medians over 6 cells of the glass alone, which PET-MAD quenched and r²SCAN relaxed. They are from PBE0 with 1/ε∞ of exact exchange, in one snapshot of PET-MAD's zero-point and 300 K vibrations. The channel's edges are HSE06's at r²SCAN's lattice, with the valence edge raised as spin–orbit coupling raises r²SCAN's. The code is our DFT code, but for the channel's lattice and spin–orbit shift and the glass's ε∞, which are VASP's.", "check_against_measurements": {"summary": "This method failed its check, on eight pairs whose measured values were already known, all by internal photoemission in one group. The insulator's conduction edge over the channel's valence edge was 0.46 eV off about its mean miss (root mean square), where 0.35 was asked. The same stacks gave about 0.6 without the DFT melt, and one value for every pair would give 0.22. The edge lay 0.4 eV too low on silicon, on average, with ZrO₂'s 0.9 eV too low, and 0.4 eV too high on Ge and GaAs. Barriers for holes weren't scored. The channel's gap, which the barrier for electrons subtracts, is unchecked, as are the density, the permittivity and the bonds.", "properties": {}}, "caveats": ["The channel's faces keep much of the shape that the potential gave them. In trials, about three quarters of silicon's bonds to the insulator outlasted the DFT melt, and a third of Ge's and GaAs's. A silica-rich glass may melt only in part, as half or more of a silica layer's bonds outlasted it too.", "A stack has a gap if r²SCAN gives it over 0.3 eV at its one k-point. The others are averaged in, and the mean is unsound if they are the majority.", "By our own rule, a cell is partly crystallised if its cations' strongest Bragg peak is over half a perfect crystal's. Glassy ones have 0.15 to 0.4 of it, and some lie between.", "The hybrid's gaps of these glasses can miss those of real films by about 2 eV either way. Silica's is 9.9 eV against a measured 8.9 (Afanas'ev and Stesmans, 2000)."], "caution": "Some of these results are doubtful; see the notes after them.", "against_photoemission": "In this design's mean, the insulator's conduction edge over the channel's valence edge is 0.25 eV below the median of 2 series of measurements (whose values span 0.4 eV), and the barrier for holes is within 0.1 eV of the median of 2 series of measurements (whose values span 0.8 eV). Without the DFT melt, the insulator's conduction edge over the channel's valence edge is 0.16 eV below the median of 2 series of measurements (whose values span 0.4 eV), and the barrier for holes is 0.18 eV below the median of 2 series of measurements (whose values span 0.8 eV).", "this_stack": {"electron_barrier_ev": 1.48, "hole_barrier_ev": 2.865, "r2scan_gap_at_one_k_point_ev": 1.18}, "mean_of_all_stacks": {"electron_barrier_ev": 1.547, "hole_barrier_ev": 2.798, "percent_with_a_gap": 100.0}, "partly_crystallised": true, "strongest_bragg_peak_of_the_cations": 0.503, "mean_atom_of_the_channel_faces": {"bonds_to_insulator_anions": 2.0, "bonds_to_insulator_cations": 0.0, "bonds_along_the_face": 0.0, "share_with_under_four_bonds": 0.0}, "largest_force_left_ev_angstrom": 0.13, "without_the_dft_melt": {"electron_barrier_ev": 1.206, "hole_barrier_ev": 3.14}, "share_of_face_bonds_that_outlasted_the_dft_melt": 0.88, "share_of_insulator_bonds_that_outlasted_it": 0.18, "oxygen_oxygen_bonds": 0, "structure_from_learned_potential": {"lattice_angstrom": [[10.88, 0.0, 0.0], [0.0, 10.88, 0.0], [0.0, 0.0, 31.444]], "sites_fractional": [["Si", 0.9701, 0.9831, 0.4322], ["Si", 0.2786, 0.2494, 0.4374], ["Si", 0.9742, 0.4807, 0.4376], ["Si", 0.2658, 0.7758, 0.4341], ["Si", 0.4817, 0.9803, 0.4339], ["Si", 0.7602, 0.2752, 0.4397], ["Si", 0.4634, 0.4842, 0.4332], ["Si", 0.7735, 0.7624, 0.4283], ["Si", 0.1251, 0.3671, 0.3971], ["Si", 0.3808, 0.1226, 0.3886], ["Si", 0.1216, 0.8803, 0.3903], ["Si", 0.3634, 0.6271, 0.3899], ["Si", 0.6232, 0.3824, 0.3932], ["Si", 0.8628, 0.1307, 0.3929], ["Si", 0.6256, 0.8746, 0.3902], ["Si", 0.8802, 0.6181, 0.3881], ["Si", 0.0003, 0.2482, 0.3494], ["Si", 0.2498, 0.0015, 0.3462], ["Si", 0.003, 0.749, 0.3462], ["Si", 0.241, 0.4949, 0.3482], ["Si", 0.5045, 0.2525, 0.3472], ["Si", 0.7469, 0.0025, 0.3468], ["Si", 0.4992, 0.7474, 0.3471], ["Si", 0.7473, 0.5001, 0.3464], ["Si", 0.125, 0.125, 0.3027], ["Si", 0.375, 0.375, 0.3027], ["Si", 0.125, 0.625, 0.3027], ["Si", 0.375, 0.875, 0.3027], ["Si", 0.625, 0.125, 0.3027], ["Si", 0.875, 0.375, 0.3027], ["Si", 0.625, 0.625, 0.3027], ["Si", 0.875, 0.875, 0.3027], ["Si", 0.0, 0.0, 0.2595], ["Si", 0.25, 0.25, 0.2595], ["Si", 0.0, 0.5, 0.2595], ["Si", 0.25, 0.75, 0.2595], ["Si", 0.5, 0.0, 0.2595], ["Si", 0.75, 0.25, 0.2595], ["Si", 0.5, 0.5, 0.2595], ["Si", 0.75, 0.75, 0.2595], ["Si", 0.125, 0.375, 0.2162], ["Si", 0.375, 0.125, 0.2162], ["Si", 0.125, 0.875, 0.2162], ["Si", 0.375, 0.625, 0.2162], ["Si", 0.625, 0.375, 0.2162], ["Si", 0.875, 0.125, 0.2162], ["Si", 0.625, 0.875, 0.2162], ["Si", 0.875, 0.625, 0.2162], ["Si", 0.0, 0.25, 0.173], ["Si", 0.25, 0.0, 0.173], ["Si", 0.0, 0.75, 0.173], ["Si", 0.25, 0.5, 0.173], ["Si", 0.5, 0.25, 0.173], ["Si", 0.75, 0.0, 0.173], ["Si", 0.5, 0.75, 0.173], ["Si", 0.75, 0.5, 0.173], ["Si", 0.125, 0.125, 0.1297], ["Si", 0.375, 0.375, 0.1297], ["Si", 0.125, 0.625, 0.1297], ["Si", 0.375, 0.875, 0.1297], ["Si", 0.625, 0.125, 0.1297], ["Si", 0.875, 0.375, 0.1297], ["Si", 0.625, 0.625, 0.1297], ["Si", 0.875, 0.875, 0.1297], ["Si", 0.0027, 0.0007, 0.0861], ["Si", 0.2525, 0.2458, 0.0851], ["Si", 0.0072, 0.4971, 0.0853], ["Si", 0.2481, 0.7503, 0.0863], ["Si", 0.5083, 0.9958, 0.0845], ["Si", 0.7514, 0.2459, 0.0868], ["Si", 0.4968, 0.5049, 0.0886], ["Si", 0.7529, 0.748, 0.0844], ["Si", 0.1284, 0.3684, 0.0397], ["Si", 0.39, 0.1295, 0.0423], ["Si", 0.1358, 0.8854, 0.0425], ["Si", 0.3726, 0.6231, 0.0437], ["Si", 0.6279, 0.3843, 0.0491], ["Si", 0.8765, 0.1206, 0.0418], ["Si", 0.6282, 0.8661, 0.0372], ["Si", 0.8942, 0.6327, 0.0422], ["Si", 0.9712, 0.2695, 0.9975], ["Si", 0.2816, 0.9924, 0.999], ["Si", 0.008, 0.7729, 0.9966], ["Si", 0.2812, 0.4734, 0.9993], ["Si", 0.5001, 0.2796, 0.0019], ["Si", 0.7822, 0.972, 0.9972], ["Si", 0.4682, 0.7613, 0.9965], ["Si", 0.7668, 0.4948, 0.0078], ["Y", 0.6518, 0.0391, 0.5378], ["O", 0.4352, 0.7052, 0.5566], ["O", 0.8903, 0.8674, 0.985], ["O", 0.3789, 0.0567, 0.7441], ["Y", 0.3208, 0.0141, 0.5212], ["O", 0.7783, 0.4026, 0.7783], ["O", 0.0392, 0.8989, 0.7687], ["O", 0.9079, 0.4568, 0.9083], ["O", 0.4439, 0.6272, 0.8637], ["O", 0.9366, 0.8938, 0.632], ["Y", 0.9314, 0.5467, 0.8499], ["Y", 0.9805, 0.509, 0.5479], ["O", 0.4695, 0.09, 0.8801], ["O", 0.6053, 0.4229, 0.8871], ["Y", 0.8149, 0.609, 0.7468], ["O", 0.9929, 0.5644, 0.7807], ["Y", 0.1897, 0.5999, 0.6465], ["O", 0.2522, 0.1699, 0.4795], ["Y", 0.3111, 0.5867, 0.5279], ["O", 0.3728, 0.8754, 0.988], ["O", 0.4828, 0.5447, 0.4806], ["O", 0.1385, 0.0262, 0.6972], ["O", 0.1465, 0.5694, 0.8667], ["Y", 0.9267, 0.8624, 0.9075], ["O", 0.0415, 0.3395, 0.8432], ["Y", 0.5342, 0.3379, 0.5168], ["O", 0.5235, 0.3902, 0.7385], ["O", 0.4717, 0.9795, 0.5637], ["O", 0.4719, 0.6968, 0.9499], ["O", 0.7155, 0.8071, 0.8979], ["Y", 0.6633, 0.4491, 0.6111], ["O", 0.5721, 0.2138, 0.5684], ["Y", 0.9792, 0.3481, 0.7732], ["O", 0.0544, 0.3222, 0.5487], ["Y", 0.6167, 0.6235, 0.9067], ["Y", 0.6973, 0.2992, 0.7164], ["O", 0.3675, 0.8828, 0.4485], ["O", 0.8398, 0.0788, 0.5603], ["O", 0.1006, 0.4161, 0.6478], ["Y", 0.534, 0.6075, 0.7002], ["O", 0.5452, 0.1789, 0.6816], ["O", 0.2676, 0.1371, 0.5726], ["O", 0.9333, 0.301, 0.7093], ["Y", 0.1027, 0.4033, 0.9146], ["O", 0.7528, 0.1952, 0.8823], ["O", 0.7187, 0.5001, 0.6951], ["Y", 0.5977, 0.4565, 0.81], ["O", 0.5601, 0.9066, 0.8234], ["O", 0.8556, 0.3727, 0.9948], ["O", 0.9399, 0.712, 0.5513], ["Y", 0.7552, 0.3423, 0.9277], ["O", 0.0606, 0.7495, 0.9489], ["Y", 0.4834, 0.0946, 0.8053], ["O", 0.816, 0.983, 0.8435], ["O", 0.9461, 0.7492, 0.8509], ["Y", 0.8301, 0.089, 0.6303], ["O", 0.0377, 0.1355, 0.6191], ["Y", 0.9073, 0.4547, 0.6627], ["Y", 0.8368, 0.0163, 0.7724], ["Y", 0.1579, 0.0634, 0.7674], ["O", 0.3003, 0.248, 0.653], ["O", 0.3711, 0.4072, 0.5514], ["O", 0.1386, 0.9308, 0.5488], ["O", 0.6403, 0.989, 0.6317], ["Y", 0.1047, 0.2246, 0.6782], ["O", 0.998, 0.2452, 0.9474], ["Y", 0.4349, 0.7536, 0.81], ["O", 0.5743, 0.244, 0.9587], ["O", 0.1599, 0.7902, 0.6669], ["O", 0.2636, 0.2966, 0.8919], ["O", 0.0497, 0.01, 0.8874], ["Y", 0.1135, 0.7489, 0.808], ["O", 0.5714, 0.6365, 0.7729], ["Y", 0.9758, 0.8505, 0.6994], ["O", 0.3897, 0.3741, 0.9837], ["Y", 0.2479, 0.316, 0.8241], ["O", 0.0156, 0.5545, 0.48], ["O", 0.3632, 0.5661, 0.6707], ["O", 0.2141, 0.7298, 0.4806], ["Y", 0.4617, 0.2848, 0.899], ["O", 0.7554, 0.0223, 0.9503], ["O", 0.6536, 0.4753, 0.544], ["Y", 0.5144, 0.8243, 0.6101], ["O", 0.2633, 0.1154, 0.8237], ["Y", 0.9391, 0.1553, 0.8623], ["O", 0.6813, 0.8224, 0.5618], ["O", 0.7672, 0.2975, 0.6445], ["Y", 0.6574, 0.0138, 0.8906], ["O", 0.3835, 0.3592, 0.4501], ["O", 0.2426, 0.0497, 0.9546], ["O", 0.6911, 0.227, 0.4818], ["Y", 0.6123, 0.6626, 0.5242], ["O", 0.8847, 0.8581, 0.4465], ["O", 0.9299, 0.6505, 0.6882], ["Y", 0.1486, 0.9593, 0.6202], ["O", 0.2808, 0.7759, 0.7671], ["O", 0.1658, 0.5592, 0.576], ["Y", 0.6131, 0.9934, 0.7013], ["Y", 0.3896, 0.2592, 0.7149], ["O", 0.187, 0.2738, 0.7509], ["O", 0.8021, 0.8087, 0.7588], ["Y", 0.0333, 0.8097, 0.505], ["Y", 0.8207, 0.7431, 0.6053], ["O", 0.6548, 0.1143, 0.7626], ["O", 0.7025, 0.5322, 0.9633], ["O", 0.7117, 0.7027, 0.4688], ["O", 0.0167, 0.0159, 0.4799], ["O", 0.2587, 0.8277, 0.8594], ["Y", 0.2803, 0.6706, 0.9045], ["O", 0.5078, 0.8164, 0.6948], ["O", 0.2264, 0.525, 0.9547], ["O", 0.5178, 0.0316, 0.4806], ["O", 0.3513, 0.9478, 0.639], ["O", 0.7333, 0.5963, 0.8404], ["Y", 0.3144, 0.8781, 0.7047], ["Y", 0.4469, 0.1225, 0.6161], ["Y", 0.7403, 0.7918, 0.8267], ["O", 0.9759, 0.1481, 0.7915], ["O", 0.8227, 0.0153, 0.7011], ["O", 0.4517, 0.3035, 0.8238], ["O", 0.8714, 0.3745, 0.4522], ["Y", 0.2206, 0.3305, 0.5883], ["Y", 0.0245, 0.1282, 0.5421], ["O", 0.6246, 0.6481, 0.6289], ["Y", 0.2515, 0.0215, 0.8868], ["O", 0.848, 0.5283, 0.602]]}, "structure_after_r2scan_melt": {"lattice_angstrom": [[10.88, 0.0, 0.0], [0.0, 10.88, 0.0], [0.0, 0.0, 31.444]], "sites_fractional": [["Si", 0.9578, 0.9941, 0.4349], ["Si", 0.2725, 0.2804, 0.4346], ["Si", 0.9892, 0.4758, 0.4334], ["Si", 0.2698, 0.7833, 0.4372], ["Si", 0.4968, 0.9769, 0.433], ["Si", 0.755, 0.2946, 0.4352], ["Si", 0.4771, 0.498, 0.4322], ["Si", 0.7654, 0.7722, 0.4306], ["Si", 0.126, 0.3702, 0.3887], ["Si", 0.38, 0.1288, 0.3941], ["Si", 0.1208, 0.8931, 0.3956], ["Si", 0.3643, 0.6368, 0.3904], ["Si", 0.6225, 0.3906, 0.389], ["Si", 0.8542, 0.1366, 0.393], ["Si", 0.6245, 0.8732, 0.3863], ["Si", 0.8809, 0.6278, 0.3923], ["Si", 0.9947, 0.2434, 0.3471], ["Si", 0.2534, 0.0045, 0.3487], ["Si", 0.0043, 0.7541, 0.3481], ["Si", 0.2478, 0.5025, 0.3458], ["Si", 0.5015, 0.2517, 0.3471], ["Si", 0.7475, 0.0038, 0.3456], ["Si", 0.4963, 0.7483, 0.3451], ["Si", 0.7567, 0.5078, 0.3464], ["Si", 0.125, 0.125, 0.3027], ["Si", 0.375, 0.375, 0.3027], ["Si", 0.125, 0.625, 0.3027], ["Si", 0.375, 0.875, 0.3027], ["Si", 0.625, 0.125, 0.3027], ["Si", 0.875, 0.375, 0.3027], ["Si", 0.625, 0.625, 0.3027], ["Si", 0.875, 0.875, 0.3027], ["Si", 0.0, 0.0, 0.2595], ["Si", 0.25, 0.25, 0.2595], ["Si", 0.0, 0.5, 0.2595], ["Si", 0.25, 0.75, 0.2595], ["Si", 0.5, 0.0, 0.2595], ["Si", 0.75, 0.25, 0.2595], ["Si", 0.5, 0.5, 0.2595], ["Si", 0.75, 0.75, 0.2595], ["Si", 0.125, 0.375, 0.2162], ["Si", 0.375, 0.125, 0.2162], ["Si", 0.125, 0.875, 0.2162], ["Si", 0.375, 0.625, 0.2162], ["Si", 0.625, 0.375, 0.2162], ["Si", 0.875, 0.125, 0.2162], ["Si", 0.625, 0.875, 0.2162], ["Si", 0.875, 0.625, 0.2162], ["Si", 0.0, 0.25, 0.173], ["Si", 0.25, 0.0, 0.173], ["Si", 0.0, 0.75, 0.173], ["Si", 0.25, 0.5, 0.173], ["Si", 0.5, 0.25, 0.173], ["Si", 0.75, 0.0, 0.173], ["Si", 0.5, 0.75, 0.173], ["Si", 0.75, 0.5, 0.173], ["Si", 0.125, 0.125, 0.1297], ["Si", 0.375, 0.375, 0.1297], ["Si", 0.125, 0.625, 0.1297], ["Si", 0.375, 0.875, 0.1297], ["Si", 0.625, 0.125, 0.1297], ["Si", 0.875, 0.375, 0.1297], ["Si", 0.625, 0.625, 0.1297], ["Si", 0.875, 0.875, 0.1297], ["Si", 0.0017, 0.0035, 0.0848], ["Si", 0.2477, 0.248, 0.0845], ["Si", 0.9963, 0.5018, 0.0841], ["Si", 0.2435, 0.755, 0.0867], ["Si", 0.5022, 1.0, 0.085], ["Si", 0.7524, 0.2465, 0.0864], ["Si", 0.5001, 0.5022, 0.0846], ["Si", 0.7497, 0.7492, 0.0849], ["Si", 0.1141, 0.3694, 0.04], ["Si", 0.3689, 0.1165, 0.0407], ["Si", 0.1214, 0.8726, 0.0399], ["Si", 0.3707, 0.6307, 0.0438], ["Si", 0.6267, 0.369, 0.0434], ["Si", 0.8727, 0.1255, 0.0402], ["Si", 0.6245, 0.8748, 0.0419], ["Si", 0.8762, 0.6288, 0.0384], ["Si", 0.9736, 0.266, 0.9928], ["Si", 0.2684, 0.9729, 0.9975], ["Si", 0.9791, 0.7773, 0.993], ["Si", 0.2627, 0.4849, 0.0043], ["Si", 0.4778, 0.2651, 0.0014], ["Si", 0.7647, 0.9828, 0.9973], ["Si", 0.4797, 0.7718, 0.9982], ["Si", 0.7667, 0.4775, 0.9999], ["Y", 0.4484, 0.0293, 0.5318], ["O", 0.0791, 0.5605, 0.5627], ["O", 0.8685, 0.8765, 0.9819], ["O", 0.3781, 0.9745, 0.8199], ["Y", 0.1075, 0.7448, 0.5469], ["O", 0.7186, 0.3152, 0.6746], ["O", 0.829, 0.3561, 0.8467], ["O", 0.2779, 0.1456, 0.8794], ["O", 0.7511, 0.6468, 0.8679], ["O", 0.4089, 0.269, 0.6745], ["Y", 0.5412, 0.7029, 0.8821], ["Y", 0.7218, 0.7455, 0.5411], ["O", 0.1586, 0.9049, 0.8704], ["O", 0.5952, 0.1977, 0.8637], ["Y", 0.8449, 0.7662, 0.7094], ["O", 0.8976, 0.9691, 0.8793], ["Y", 0.24, 0.3833, 0.7071], ["O", 0.2174, 0.2531, 0.4818], ["Y", 0.912, 0.4298, 0.5363], ["O", 0.382, 0.8787, 0.9821], ["O", 0.5193, 0.5486, 0.4777], ["O", 0.234, 0.1874, 0.7363], ["O", 0.7276, 0.0247, 0.8118], ["Y", 0.07, 0.6258, 0.7739], ["O", 0.9674, 0.7775, 0.811], ["Y", 0.2102, 0.4407, 0.5228], ["O", 0.2023, 0.6271, 0.8313], ["O", 0.117, 0.3088, 0.5614], ["O", 0.5295, 0.6978, 0.9564], ["O", 0.5676, 0.9025, 0.8762], ["Y", 0.71, 0.5145, 0.6236], ["O", 0.8789, 0.2251, 0.5516], ["Y", 0.9806, 0.336, 0.804], ["O", 0.5315, 0.8498, 0.5413], ["Y", 0.3559, 0.9571, 0.8943], ["Y", 0.5511, 0.3777, 0.7133], ["O", 0.3899, 0.8742, 0.4521], ["O", 0.0672, 0.0549, 0.5927], ["O", 0.8655, 0.2425, 0.7578], ["Y", 0.4193, 0.0727, 0.7077], ["O", 0.9279, 0.1136, 0.6643], ["O", 0.2505, 0.0039, 0.5344], ["O", 0.5465, 0.4105, 0.6006], ["Y", 0.0802, 0.0793, 0.8999], ["O", 0.3806, 0.5158, 0.5476], ["O", 0.6879, 0.7336, 0.7516], ["Y", 0.2483, 0.1457, 0.8078], ["O", 0.2215, 0.0226, 0.9516], ["O", 0.706, 0.51, 0.9529], ["O", 0.8501, 0.5816, 0.6719], ["Y", 0.4991, 0.4994, 0.9546], ["O", 0.0011, 0.568, 0.887], ["Y", 0.2395, 0.8339, 0.8101], ["O", 0.2326, 0.9737, 0.6791], ["O", 0.8989, 0.5201, 0.7696], ["Y", 0.5694, 0.4059, 0.5304], ["O", 0.5646, 0.5562, 0.6755], ["Y", 0.8705, 0.4071, 0.7087], ["Y", 0.7586, 0.095, 0.702], ["Y", 0.5669, 0.8986, 0.7987], ["O", 0.2394, 0.5637, 0.6573], ["O", 0.567, 0.1942, 0.5499], ["O", 0.7687, 0.8787, 0.6578], ["O", 0.4203, 0.7673, 0.6588], ["Y", 0.9107, 0.9278, 0.6106], ["O", 0.3619, 0.3227, 0.8192], ["Y", 0.7245, 0.588, 0.7998], ["O", 0.5029, 0.2751, 0.9507], ["O", 0.0503, 0.3767, 0.6731], ["O", 0.2794, 0.7144, 0.7509], ["O", 0.0058, 0.2209, 0.9455], ["Y", 0.4887, 0.6956, 0.7227], ["O", 0.6408, 0.4273, 0.7751], ["Y", 0.2159, 0.7647, 0.6858], ["O", 0.3791, 0.3843, 0.0035], ["Y", 0.9398, 0.9833, 0.8045], ["O", 0.0475, 0.497, 0.4807], ["O", 0.6103, 0.6844, 0.5989], ["O", 0.23, 0.7228, 0.4837], ["Y", 0.1888, 0.648, 0.9028], ["O", 0.6992, 0.0415, 0.9567], ["O", 0.7318, 0.5189, 0.5448], ["Y", 0.42, 0.5912, 0.6196], ["O", 0.3508, 0.7587, 0.8906], ["Y", 0.6803, 0.2372, 0.801], ["O", 0.0909, 0.7989, 0.622], ["O", 0.9123, 0.7831, 0.5596], ["Y", 0.4291, 0.2863, 0.882], ["O", 0.3702, 0.3925, 0.4457], ["O", 0.0339, 0.7425, 0.946], ["O", 0.6944, 0.2762, 0.482], ["Y", 0.4144, 0.7084, 0.5176], ["O", 0.872, 0.8731, 0.4429], ["O", 0.0386, 0.705, 0.7104], ["Y", 0.0394, 0.5647, 0.6358], ["O", 0.8995, 0.9639, 0.734], ["O", 0.8994, 0.4316, 0.605], ["Y", 0.5299, 0.2115, 0.6207], ["Y", 0.3542, 0.5165, 0.8034], ["O", 0.1347, 0.9779, 0.7757], ["O", 0.3973, 0.4905, 0.7372], ["Y", 0.7427, 0.1112, 0.522], ["Y", 0.577, 0.8845, 0.6216], ["O", 0.7351, 0.9632, 0.5716], ["O", 0.8757, 0.3816, 0.9817], ["O", 0.7053, 0.7284, 0.4739], ["O", 0.9711, 0.0535, 0.4823], ["O", 0.4636, 0.4942, 0.8895], ["Y", 0.8554, 0.4534, 0.9038], ["O", 0.3023, 0.7547, 0.5725], ["O", 0.2613, 0.5257, 0.9545], ["O", 0.5702, 0.0322, 0.4735], ["O", 0.5784, 0.1753, 0.7439], ["O", 0.1444, 0.4321, 0.7694], ["Y", 0.0843, 0.0614, 0.7137], ["Y", 0.2394, 0.9464, 0.605], ["Y", 0.9183, 0.761, 0.879], ["O", 0.5102, 0.6824, 0.811], ["O", 0.5886, 0.0612, 0.6631], ["O", 0.0501, 0.1607, 0.8306], ["O", 0.8761, 0.3816, 0.4473], ["Y", 0.9862, 0.2487, 0.615], ["Y", 0.1026, 0.1309, 0.5261], ["O", 0.4266, 0.0309, 0.602], ["Y", 0.7041, 0.0435, 0.8877], ["O", 0.4851, 0.9028, 0.7382]]}, "structure_after_r2scan": {"lattice_angstrom": [[10.88, 0.0, 0.0], [0.0, 10.88, 0.0], [0.0, 0.0, 31.444]], "sites_fractional": [["Si", 0.9598, 0.9883, 0.4356], ["Si", 0.2744, 0.2718, 0.4336], ["Si", 0.9977, 0.4725, 0.4356], ["Si", 0.2761, 0.7794, 0.4374], ["Si", 0.5021, 0.9728, 0.4328], ["Si", 0.7642, 0.2906, 0.4357], ["Si", 0.4769, 0.4886, 0.4334], ["Si", 0.7682, 0.7632, 0.4314], ["Si", 0.1304, 0.3697, 0.3889], ["Si", 0.3838, 0.1215, 0.3937], ["Si", 0.1248, 0.8872, 0.3964], ["Si", 0.3696, 0.6318, 0.3911], ["Si", 0.623, 0.3856, 0.3902], ["Si", 0.8627, 0.1328, 0.392], ["Si", 0.6294, 0.8666, 0.3865], ["Si", 0.8873, 0.6218, 0.3931], ["Si", 0.998, 0.2472, 0.3469], ["Si", 0.2511, 0.0037, 0.3487], ["Si", 0.0065, 0.753, 0.349], ["Si", 0.2495, 0.5023, 0.3463], ["Si", 0.5028, 0.25, 0.3476], ["Si", 0.7488, 0.0026, 0.3458], ["Si", 0.4983, 0.7468, 0.3453], ["Si", 0.7546, 0.5054, 0.3471], ["Si", 0.125, 0.125, 0.3027], ["Si", 0.375, 0.375, 0.3027], ["Si", 0.125, 0.625, 0.3027], ["Si", 0.375, 0.875, 0.3027], ["Si", 0.625, 0.125, 0.3027], ["Si", 0.875, 0.375, 0.3027], ["Si", 0.625, 0.625, 0.3027], ["Si", 0.875, 0.875, 0.3027], ["Si", 0.0, 0.0, 0.2595], ["Si", 0.25, 0.25, 0.2595], ["Si", 0.0, 0.5, 0.2595], ["Si", 0.25, 0.75, 0.2595], ["Si", 0.5, 0.0, 0.2595], ["Si", 0.75, 0.25, 0.2595], ["Si", 0.5, 0.5, 0.2595], ["Si", 0.75, 0.75, 0.2595], ["Si", 0.125, 0.375, 0.2162], ["Si", 0.375, 0.125, 0.2162], ["Si", 0.125, 0.875, 0.2162], ["Si", 0.375, 0.625, 0.2162], ["Si", 0.625, 0.375, 0.2162], ["Si", 0.875, 0.125, 0.2162], ["Si", 0.625, 0.875, 0.2162], ["Si", 0.875, 0.625, 0.2162], ["Si", 0.0, 0.25, 0.173], ["Si", 0.25, 0.0, 0.173], ["Si", 0.0, 0.75, 0.173], ["Si", 0.25, 0.5, 0.173], ["Si", 0.5, 0.25, 0.173], ["Si", 0.75, 0.0, 0.173], ["Si", 0.5, 0.75, 0.173], ["Si", 0.75, 0.5, 0.173], ["Si", 0.125, 0.125, 0.1297], ["Si", 0.375, 0.375, 0.1297], ["Si", 0.125, 0.625, 0.1297], ["Si", 0.375, 0.875, 0.1297], ["Si", 0.625, 0.125, 0.1297], ["Si", 0.875, 0.375, 0.1297], ["Si", 0.625, 0.625, 0.1297], ["Si", 0.875, 0.875, 0.1297], ["Si", 0.0003, 0.0024, 0.0847], ["Si", 0.2461, 0.2496, 0.0842], ["Si", 0.9979, 0.5008, 0.0839], ["Si", 0.2461, 0.7516, 0.0871], ["Si", 0.5023, 0.9981, 0.0858], ["Si", 0.7528, 0.2452, 0.086], ["Si", 0.502, 0.5013, 0.0866], ["Si", 0.7505, 0.7459, 0.0844], ["Si", 0.1133, 0.3693, 0.0386], ["Si", 0.371, 0.1156, 0.042], ["Si", 0.1209, 0.8699, 0.0415], ["Si", 0.3729, 0.6291, 0.0449], ["Si", 0.625, 0.3688, 0.0437], ["Si", 0.8723, 0.1223, 0.0391], ["Si", 0.624, 0.8715, 0.0414], ["Si", 0.8749, 0.6239, 0.0371], ["Si", 0.9745, 0.2598, 0.9914], ["Si", 0.2691, 0.9679, 0.9994], ["Si", 0.9787, 0.7766, 0.9931], ["Si", 0.2602, 0.4895, 0.0031], ["Si", 0.4735, 0.2652, 0.0021], ["Si", 0.7614, 0.9784, 0.9968], ["Si", 0.4817, 0.7642, 0.9982], ["Si", 0.7666, 0.4694, 0.998], ["Y", 0.4683, 0.0147, 0.534], ["O", 0.0988, 0.5353, 0.5659], ["O", 0.8669, 0.8752, 0.9833], ["O", 0.4282, 0.9598, 0.8312], ["Y", 0.1177, 0.7197, 0.548], ["O", 0.7321, 0.2884, 0.6718], ["O", 0.8589, 0.3413, 0.841], ["O", 0.3002, 0.1283, 0.883], ["O", 0.7508, 0.5894, 0.8668], ["O", 0.4255, 0.2484, 0.6767], ["Y", 0.5554, 0.6722, 0.8771], ["Y", 0.7347, 0.7336, 0.5421], ["O", 0.1832, 0.8865, 0.8735], ["O", 0.6309, 0.1844, 0.8625], ["Y", 0.8619, 0.7495, 0.7105], ["O", 0.9253, 0.9541, 0.8793], ["Y", 0.2596, 0.3638, 0.7093], ["O", 0.2156, 0.2412, 0.4802], ["Y", 0.9232, 0.4174, 0.5389], ["O", 0.3809, 0.871, 0.9812], ["O", 0.5253, 0.5368, 0.4791], ["O", 0.247, 0.1669, 0.7394], ["O", 0.7657, 0.0181, 0.8101], ["Y", 0.0931, 0.6206, 0.7757], ["O", 0.9395, 0.7423, 0.8132], ["Y", 0.2249, 0.42, 0.5249], ["O", 0.2167, 0.6239, 0.8333], ["O", 0.1436, 0.2845, 0.5646], ["O", 0.5314, 0.6929, 0.9561], ["O", 0.6724, 0.839, 0.869], ["Y", 0.7258, 0.4998, 0.6252], ["O", 0.9018, 0.2145, 0.5517], ["Y", 0.0171, 0.3127, 0.8002], ["O", 0.5448, 0.8324, 0.5432], ["Y", 0.3574, 0.9392, 0.902], ["Y", 0.5699, 0.3525, 0.7143], ["O", 0.3973, 0.869, 0.4523], ["O", 0.0777, 0.0335, 0.5903], ["O", 0.9005, 0.2184, 0.7536], ["Y", 0.4406, 0.0509, 0.7089], ["O", 0.9535, 0.0891, 0.6639], ["O", 0.2719, 0.9963, 0.5361], ["O", 0.5626, 0.3944, 0.6023], ["Y", 0.0934, 0.0665, 0.9001], ["O", 0.395, 0.5038, 0.5497], ["O", 0.7033, 0.7167, 0.7553], ["Y", 0.2785, 0.1119, 0.8108], ["O", 0.2161, 0.0106, 0.9541], ["O", 0.702, 0.4999, 0.952], ["O", 0.8664, 0.5659, 0.674], ["Y", 0.4917, 0.4916, 0.9524], ["O", 0.9952, 0.5691, 0.8897], ["Y", 0.312, 0.8014, 0.8107], ["O", 0.2492, 0.9546, 0.678], ["O", 0.9364, 0.4942, 0.7671], ["Y", 0.5825, 0.3934, 0.5321], ["O", 0.5772, 0.5317, 0.6777], ["Y", 0.8836, 0.3837, 0.7088], ["Y", 0.7836, 0.0716, 0.7015], ["Y", 0.61, 0.8848, 0.7977], ["O", 0.259, 0.544, 0.6599], ["O", 0.5862, 0.182, 0.5519], ["O", 0.7878, 0.8627, 0.6605], ["O", 0.4414, 0.7511, 0.6627], ["Y", 0.9273, 0.9064, 0.61], ["O", 0.3774, 0.2915, 0.8196], ["Y", 0.7718, 0.5628, 0.7972], ["O", 0.5076, 0.2692, 0.9517], ["O", 0.0692, 0.3571, 0.6761], ["O", 0.2923, 0.6855, 0.751], ["O", 0.0108, 0.2071, 0.9451], ["Y", 0.5042, 0.6678, 0.7285], ["O", 0.6966, 0.4043, 0.7652], ["Y", 0.2388, 0.7451, 0.6866], ["O", 0.3709, 0.3816, 0.9998], ["Y", 0.9708, 0.9506, 0.8066], ["O", 0.0577, 0.4931, 0.4832], ["O", 0.6305, 0.6703, 0.6016], ["O", 0.24, 0.7174, 0.4838], ["Y", 0.1841, 0.6667, 0.9021], ["O", 0.7019, 0.0297, 0.9537], ["O", 0.7466, 0.5055, 0.5466], ["Y", 0.4376, 0.5741, 0.6221], ["O", 0.374, 0.7462, 0.8873], ["Y", 0.7178, 0.2186, 0.7997], ["O", 0.1006, 0.7738, 0.6222], ["O", 0.9263, 0.7641, 0.5578], ["Y", 0.4585, 0.2611, 0.8812], ["O", 0.3714, 0.3838, 0.4488], ["O", 0.0333, 0.7471, 0.9464], ["O", 0.7071, 0.2685, 0.4829], ["Y", 0.4234, 0.6936, 0.5187], ["O", 0.8663, 0.8732, 0.4436], ["O", 0.0578, 0.6932, 0.7112], ["Y", 0.056, 0.5477, 0.6387], ["O", 0.9211, 0.9411, 0.7369], ["O", 0.9168, 0.4144, 0.6081], ["Y", 0.5555, 0.196, 0.6228], ["Y", 0.3562, 0.486, 0.8064], ["O", 0.1685, 0.9394, 0.7785], ["O", 0.4203, 0.4628, 0.742], ["Y", 0.7641, 0.1003, 0.5222], ["Y", 0.5951, 0.8671, 0.6239], ["O", 0.7533, 0.9507, 0.5723], ["O", 0.8749, 0.3733, 0.9788], ["O", 0.7098, 0.7171, 0.475], ["O", 0.9686, 0.048, 0.4832], ["O", 0.4744, 0.4729, 0.8854], ["Y", 0.8535, 0.4406, 0.9001], ["O", 0.3101, 0.744, 0.574], ["O", 0.2637, 0.5422, 0.9542], ["O", 0.5764, 0.027, 0.4734], ["O", 0.601, 0.1503, 0.7461], ["O", 0.1765, 0.4266, 0.7731], ["Y", 0.1042, 0.0361, 0.7164], ["Y", 0.2571, 0.9304, 0.6043], ["Y", 0.8876, 0.7433, 0.8809], ["O", 0.5006, 0.6754, 0.8092], ["O", 0.607, 0.0391, 0.6668], ["O", 0.0796, 0.1386, 0.8307], ["O", 0.8835, 0.3784, 0.4485], ["Y", 0.0078, 0.2298, 0.6161], ["Y", 0.1155, 0.1152, 0.5263], ["O", 0.4461, 0.0143, 0.605], ["Y", 0.7362, 0.0237, 0.8853], ["O", 0.4803, 0.8807, 0.7454]]}, "definitions": "The barrier for holes is the channel's valence edge less the insulator's, and that for electrons is the insulator's conduction edge less the channel's. By our own rule, the glass's valence edge passes over one filled level for every 20 anions, which in oxides usually puts it 0.2 to 0.7 eV under the highest, and with nitrogen can put it further. Its conduction edge passes over up to as many empty levels that are spread over fewer than ten atoms.", "notes_on_the_results": {"caveats": ["Half or more of this design's stacks partly crystallised, so its mean barriers aren't those of a wholly amorphous insulator."]}, "run_times": ["r²SCAN and HSE06 on the channel's crystal in our DFT code (8 atoms): 26 s on 16 vCPUs (Intel Xeon).", "melt, quench and vibrations of the glass with PET-MAD, 6 runs (100 atoms): 794 to 1,457 s each on 4 vCPUs (AMD EPYC, Intel Xeon).", "r²SCAN relaxation of the glass in our DFT code, 6 runs (100 atoms): 71 to 793 s each on 16 vCPUs (AMD EPYC, Intel Xeon).", "levels of the glass in our DFT code, once with HSE06 and twice with dielectric-dependent PBE0, 6 runs (100 atoms): 268 to 374 s each on 16 vCPUs (AMD EPYC, Intel Xeon).", "melt and quench of the insulator on the channel with PET-MAD, 10 runs (214 atoms): 526 to 1,783 s each on 16 vCPUs (AMD EPYC, Intel Xeon).", "r²SCAN dynamics of the stack in our DFT code, 390 runs (214 atoms): 381 to 2,705 s each on 16 vCPUs (AMD EPYC, Intel Xeon).", "r²SCAN relaxation of the stack in our DFT code, 20 runs (214 atoms): 92 to 303 s each on 16 vCPUs (AMD EPYC, Intel Xeon)."]}